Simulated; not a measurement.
{"series": "Exchange of Me in SiMe3(NMe2) with a co-reactant, in the gas", "what_changes": "the co-reactant", "about": "These values are gathered from the members' own records, and the series may have further members that aren't given here. A pair of members is compared in the methods that have both. The methods disagree on it if two put it in opposite orders, each by more than any stated margin, and it's otherwise too close to tell if one is within that margin. Signs are counted likewise. A percentage is null where the mean size is within the margin. Agreement between methods doesn't show that they're right.", "quantities": [{"quantity": "the reaction's enthalpy at 298 K, in kJ/mol", "methods_and_checks": ["Single points, in Gaussian bases, on PBE0-D3(BJ) structures, with shared vibrational and spin–orbit terms. CCSD(T) is in a triple-zeta basis, with MP2's correction to quadruple zeta. A member may never have been made. The check that follows covers only the members that are marked as within it. On 30 measured exchange enthalpies (nearly all the mean, per ligand, of replacing all of a centre's halides, methyls or hydrides with HF or water), ωB97M-V is off by a mean of 5 kJ/mol (11%), and passes the marks that were set beforehand."], "members": [{"member": "HF, which leaves F on the centre and gives H–Me", "note": "It's within the check.", "ωB97M-V": -163.1, "PBE0-D3(BJ)": -154.0, "r²SCAN-D4": -167.6, "ωB97M(2)": -163.0, "CCSD(T)": -162.9}, {"member": "NH3, which leaves NH2 on the centre and gives H–Me", "note": "It's within the check.", "ωB97M-V": -65.9, "PBE0-D3(BJ)": -62.0, "r²SCAN-D4": -67.2, "ωB97M(2)": -66.6, "CCSD(T)": -66.9}, {"member": "H2O, which leaves OH on the centre and gives H–Me", "note": "It's within the check.", "ωB97M-V": -112.4, "PBE0-D3(BJ)": -105.7, "r²SCAN-D4": -116.5, "ωB97M(2)": -113.3, "CCSD(T)": -113.5}], "agreement": {"margin": 4.0, "all methods": {"on_each_member's_sign": {"agree": 3, "disagree": 0}, "on_each_pair's_order": {"agree": 3, "disagree": 0}}, "PBE0-D3(BJ) against ωB97M-V": {"on_each_member's_sign": {"agree": 3, "disagree": 0}, "on_each_pair's_order": {"agree": 3, "disagree": 0}, "mean_difference": 6.57, "mean_absolute_difference_as_percent_of_the_mean_size": 5.8, "mean_absolute_difference_in_changes_between_members_as_percent_of_their_mean_size": 5.3}, "r²SCAN-D4 against ωB97M-V": {"on_each_member's_sign": {"agree": 3, "disagree": 0}, "on_each_pair's_order": {"agree": 3, "disagree": 0}, "mean_difference": -3.3, "mean_absolute_difference_as_percent_of_the_mean_size": 2.9, "mean_absolute_difference_in_changes_between_members_as_percent_of_their_mean_size": 3.3}, "ωB97M(2) against ωB97M-V": {"on_each_member's_sign": {"agree": 3, "disagree": 0}, "on_each_pair's_order": {"agree": 3, "disagree": 0}, "mean_difference": -0.5, "mean_absolute_difference_as_percent_of_the_mean_size": 0.5, "mean_absolute_difference_in_changes_between_members_as_percent_of_their_mean_size": 1.0}, "CCSD(T) against ωB97M-V": {"on_each_member's_sign": {"agree": 3, "disagree": 0}, "on_each_pair's_order": {"agree": 3, "disagree": 0}, "mean_difference": -0.633, "mean_absolute_difference_as_percent_of_the_mean_size": 0.7, "mean_absolute_difference_in_changes_between_members_as_percent_of_their_mean_size": 1.3}}}, {"quantity": "the saddle point's enthalpy over the separate reactants at 298 K, in kJ/mol", "methods_and_checks": ["Single points, in Gaussian bases, on PBE0-D3(BJ) structures, with shared vibrational and spin–orbit terms. CCSD(T) is in a triple-zeta basis, with MP2's correction to quadruple zeta. A member may never have been made. The check that follows covers only the members that are marked as within it. A check on 9 measured activation energies (of β-hydride elimination from alkyls of B, Al and Ga, and of the decay of SiH4, Si2H6 and GeH4) missed its marks, as only 5 gave a saddle in PBE0. With ωB97M-V added for such saddles, 9 of the same cases give one, and ωB97M-V is off by a mean of 10 kJ/mol (6.3%), and most on Si2H6, whose saddle lies under its products. Its changes between like molecules are 83% off, and too few are clear for a verdict. Any complex of the two reactants isn't calculated here. Where a Lewis acid meets a base such as NH3 or H2O, the barrier from their complex can be higher by 100 kJ/mol or more."], "members": [{"member": "HF, which leaves F on the centre and gives H–Me", "ωB97M-V": 121.5, "PBE0-D3(BJ)": 118.7, "r²SCAN-D4": 105.8, "ωB97M(2)": 129.4, "CCSD(T)": 135.9}, {"member": "NH3, which leaves NH2 on the centre and gives H–Me", "ωB97M-V": 207.8, "PBE0-D3(BJ)": 198.6, "r²SCAN-D4": 196.9, "ωB97M(2)": 213.9, "CCSD(T)": 213.7}, {"member": "H2O, which leaves OH on the centre and gives H–Me", "ωB97M-V": 180.4, "PBE0-D3(BJ)": 173.8, "r²SCAN-D4": 163.9, "ωB97M(2)": 186.8, "CCSD(T)": 188.8}], "agreement": {"margin": 4.0, "all methods": {"on_each_member's_sign": {"agree": 3, "disagree": 0}, "on_each_pair's_order": {"agree": 3, "disagree": 0}}, "PBE0-D3(BJ) against ωB97M-V": {"on_each_member's_sign": {"agree": 3, "disagree": 0}, "on_each_pair's_order": {"agree": 3, "disagree": 0}, "mean_difference": -6.2, "mean_absolute_difference_as_percent_of_the_mean_size": 3.6, "mean_absolute_difference_in_changes_between_members_as_percent_of_their_mean_size": 7.4}, "r²SCAN-D4 against ωB97M-V": {"on_each_member's_sign": {"agree": 3, "disagree": 0}, "on_each_pair's_order": {"agree": 3, "disagree": 0}, "mean_difference": -14.4, "mean_absolute_difference_as_percent_of_the_mean_size": 8.5, "mean_absolute_difference_in_changes_between_members_as_percent_of_their_mean_size": 6.5}, "ωB97M(2) against ωB97M-V": {"on_each_member's_sign": {"agree": 3, "disagree": 0}, "on_each_pair's_order": {"agree": 3, "disagree": 0}, "mean_difference": 6.8, "mean_absolute_difference_as_percent_of_the_mean_size": 4.0, "mean_absolute_difference_in_changes_between_members_as_percent_of_their_mean_size": 2.1}, "CCSD(T) against ωB97M-V": {"on_each_member's_sign": {"agree": 3, "disagree": 0}, "on_each_pair's_order": {"agree": 3, "disagree": 0}, "mean_difference": 9.57, "mean_absolute_difference_as_percent_of_the_mean_size": 5.6, "mean_absolute_difference_in_changes_between_members_as_percent_of_their_mean_size": 9.8}}}]}